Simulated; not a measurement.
{"formula": "YCdIn", "space_group": "P6_3mc", "property": "optical response and colour of a metal", "method": {"name": "r²SCAN", "program": "dft", "known_error": "In our tests on 21 metals, its reflectance near 633 nm missed the measured one by 4 percentage points in the median, but by 19 to 28 in copper, TiN and AuAl₂, and in an earlier test by 38 in VN."}, "notes": ["The spectrum is that of independent particles, without local fields or spin–orbit coupling. The free electrons' damping isn't calculated, but taken as 0.1 eV. The transitions between bands are smeared by 0.1 eV, and their lifetimes, which would smooth peaks and dips, are left out.", "A reflectance is a flat surface's at normal incidence, and the colour is that of its mirror reflection in daylight. They and ε are means over polarisations. The film is free-standing and has that mean ε, and the sunlight is AM1.5G. The sphere is far smaller than the wavelength, and a value for a range is a mean over photon energy. The dip is the lowest clear local minimum from 390 to 750 nm, and its place is only rough.", "The lowest plasmon is taken as the first energy at which ε₁ rises through zero with an ε₂ under 2, or under 5 if that zero is sharp. The strongest peak of energy loss can lie far higher. Over 8 eV ε₁ often grazes zero, so the plasmon can be many eV wide, and another zero could have counted. Its energy hasn't been tested against measurement."], "caution": "The crystal's structure or ground state is in some doubt; see the notes after the results.", "structure": {"cell": {"a": 4.819, "c": 7.463}, "sites": [["Y", "2a", 0, 0, 0], ["Cd", "2b", "1/3", "2/3", 0.2018], ["In", "2b", "1/3", "2/3", 0.7875]], "relaxed_in": "r²SCAN", "starting_structure": "a guess, made by putting other elements into another crystal's structure, and relaxing or resizing it with learned potentials"}, "values": {"unscreened_plasma_energy_of_free_electrons_eV": 2.24, "least_unscreened_plasma_energy_over_polarisations_eV": 1.51, "polarisation_of_plasmon_and_onset": "across c", "lowest_plasmon_eV": 10.79, "interband_onset_eV": null, "reflectance_percent": {"450 nm": 47, "550 nm": 50, "633 nm": 55, "650 nm": 57}, "permittivity_at_633_nm": {"ε1": -1.4, "ε2": 20}, "dip_in_reflectance": {"wavelength_nm": 510, "reflectance_percent": 46}, "interband_ε2": {"0.5 eV": 5.2, "0.75 eV": 6.1, "1 eV": 26, "1.25 eV": 24, "1.5 eV": 50, "2 eV": 20, "3 eV": 16, "5 eV": 6.6}, "plasmonic_quality_−ε1/ε2_at_633_nm": 0.07, "colour_CIELAB": {"L*": 76, "a*": 4, "b*": 3, "C*": 5}, "sunlight_absorbed_by_an_opaque_piece_percent": 46, "daylight_through_a_10_nm_film_percent": 27, "width_of_hyperbolic_range_eV": 0.0, "absorption_of_a_small_sphere_in_water_um2_per_um3": {"400 to 700 nm": 14, "700 to 1350 nm": 3.1}, "mean_interband_ε2_from_800_to_2500_nm": 22}, "ground_state": {"method": "r²SCAN", "program": "dft", "energy_above_hull_meV_per_atom": 0, "magnetic_order": "none"}, "notes_on_the_results": {"notes": ["The free electrons' plasma energy is 2.24 eV (2.5 across c and 1.5 along c). The plasmon is given for light polarised across c, where the crystal conducts best. That polarisation's ε₁ first rises through zero at 0.43 eV, but with an ε₂ of 16 that is too damped to count as a plasmon. The lowest zero that is sharp, or has little loss, is the plasmon at 10.79 eV.", "Up to 8 eV, the mean ε₂ of the transitions between bands has a local peak of 50 at 1.5 eV. For light polarised across c, the ε₂ of the transitions between bands is already over 1 at 0.3 eV, the lowest energy that is looked at, so no onset is given. A clear window, in which it stays under 1 just above the plasmon, is looked for only where the plasmon lies under 5 eV.", "At 633 nm, by axis, ε is 1.5 + 19i across c and −7.3 + 22i along c. Depending on the polarisation, it reflects 52% across c and 62% along c, a contrast of 10 points.", "The absorption of a small sphere of it in water has no strong, clear peak between 0.5 and 5 eV, but rises to 75 μm² per μm³ by 5 eV. The sphere's plasmon needs ε₁ near −3.5 and a small ε₂.", "From 1.57 eV to 3.48 eV, ε₁ is negative for one polarisation and positive for another, and that is the widest of several such stretches. But to count as hyperbolic it has to be larger in size than ε₂ in both, and no such range is 0.05 eV wide. Within that stretch it comes nearest at 2.31 eV, where ε is 3.8 + 14i across c and −4.2 + 16i along c.", "The remaining notes are on the crystal's structure and ground state.", "Learned potentials relaxed some other structures of this formula and put them higher, and DFT didn't calculate them, so one may still be lower."]}, "run_times": {"this_property": ["r²SCAN single point with independent-particle optics (6 atoms, 486 k-points, 98 bands, k·p interpolation between the k-points): 75 s on 4 vCPUs (Intel Xeon)."]}}